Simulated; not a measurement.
{"formula": "TaVO5", "space_group": "P2_1/c", "property": "Seebeck coefficient against doping and temperature", "of": {"carriers": "holes"}, "method": {"name": "Boltzmann equation at a constant relaxation time, on r²SCAN's bands with spin–orbit coupling", "program": "The DFT code and BoltzTraP2 26.3.1", "known_error": "In our only tests with gaps over 1 eV in r²SCAN, on three oxides and TiCoSb, whose gaps reach 2.2 eV, it fell short of all 14 measured coefficients, typically by a third. Our checks add no k-points between the lines that a note describes, so a value can occasionally be off by several times what they show, above all where many bands cross near an edge, as in a supercell."}, "notes": ["Each mass is that of one parabolic band with as many holes and the same conductivity or Seebeck coefficient.", "The values without an axis are for grains of all orientations side by side. In so low a symmetry the axes are the conductivity's principal ones, which are found anew at each doping and temperature.", "While one sign of carrier conducts, the coefficient depends on how the relaxation time changes with energy, and not on its length. The second set of values has scattering in proportion to the density of states, which in doped crystals missed measurements by more, nearly always falling short, and sometimes had the wrong sign.", "Doping only moves the Fermi level in the static crystal's bands, which is crude at 10²¹ per cm³. Phonon drag and polarons are left out, and whether the crystal can be so doped or so heated isn't calculated.", "The remaining notes are on the crystal's structure and ground state.", "In our tests on thirteen oxides of pentavalent V, the gap in r²SCAN was from 13% narrower than the measured one to 30% wider, and more often wider."], "caution": "Some of these results are doubtful; see the notes after them.", "structure": {"cell": {"a": 13.778, "b": 5.53, "c": 13.901, "beta": 120.34}, "sites": [["Ta", "4e", 0.0587, 0.2472, 0.3578], ["Ta", "4e", 0.4413, 0.7486, 0.7991], ["V", "4e", 0.1544, 0.7406, 0.562], ["V", "4e", 0.3457, 0.2424, 0.9076], ["O", "4e", 0.0054, 0.5197, 0.2604], ["O", "4e", 0.0768, 0.7452, 0.1268], ["O", "4e", 0.1194, 0.5251, 0.9724], ["O", "4e", 0.128, 0.0237, 0.9925], ["O", "4e", 0.2045, 0.248, 0.3654], ["O", "4e", 0.2953, 0.7425, 0.1611], ["O", "4e", 0.3749, 0.522, 0.3669], ["O", "4e", 0.378, 0.0234, 0.3509], ["O", "4e", 0.423, 0.2371, 0.5499], ["O", "4e", 0.4971, 0.0192, 0.757]], "relaxed_in": "r²SCAN", "starting_structure": "a calculated one from the Materials Project"}, "values": {"net_doping_per_cm3": [1e+18, 1e+19, 1e+20, 1e+21], "seebeck_coefficient_microvolt_per_K": {"300 K": [698, 500, 303, 116], "600 K": [760, 561, 363, 166], "900 K": [793, 595, 397, 199]}, "seebeck_coefficient_with_scattering_by_density_of_states_microvolt_per_K": {"300 K": [668, 470, 276, 111], "600 K": [740, 542, 344, 148], "900 K": [770, 572, 373, 173]}, "seebeck_coefficient_by_axis_microvolt_per_K": {"best conducting": {"300 K": [712, 514, 316, 123], "600 K": [760, 562, 363, 161], "900 K": [786, 587, 389, 188]}, "second": {"300 K": [654, 456, 258, 78], "600 K": [748, 550, 353, 174], "900 K": [801, 602, 405, 214]}, "third": {"300 K": [686, 488, 290, 98], "600 K": [790, 592, 395, 217], "900 K": [862, 664, 467, 278]}}, "conductivity_over_relaxation_time_1e18_per_ohm_m_s": {"300 K": [0.009, 0.089, 0.88, 7.8], "600 K": [0.0072, 0.072, 0.71, 6.6], "900 K": [0.0057, 0.057, 0.57, 5.2]}, "conductivity_over_relaxation_time_by_axis_1e18_per_ohm_m_s": {"best conducting": {"300 K": [0.02, 0.2, 2.0, 19], "600 K": [0.017, 0.17, 1.7, 16], "900 K": [0.013, 0.13, 1.3, 12]}, "second": {"300 K": [0.0057, 0.057, 0.54, 3.3], "600 K": [0.0035, 0.035, 0.35, 2.9], "900 K": [0.0028, 0.028, 0.28, 2.5]}, "third": {"300 K": [0.0014, 0.014, 0.14, 1.1], "600 K": [0.0012, 0.012, 0.12, 1.1], "900 K": [0.0012, 0.012, 0.12, 1.2]}}, "fermi_level_below_the_valence_band_top_eV": {"300 K": [-0.15, -0.09, -0.03, 0.05], "600 K": [-0.35, -0.23, -0.11, 0.03], "900 K": [-0.58, -0.4, -0.22, -0.02]}, "conductivity_mass_in_electron_masses": {"300 K": [3.1, 3.1, 3.2, 3.6], "600 K": [3.9, 3.9, 3.9, 4.3], "900 K": [4.9, 4.9, 5.0, 5.4]}, "seebeck_mass_in_electron_masses": {"300 K": [4.9, 4.9, 4.8, 4.3], "600 K": [3.9, 3.9, 3.9, 3.5], "900 K": [3.4, 3.4, 3.4, 3.2]}, "highest_power_factor_over_relaxation_time_1e10_W_per_m_K2_s": {"300 K": 12, "600 K": 18, "900 K": 21}, "doping_at_that_power_factor_per_cm3": {"300 K": 5e+20, "600 K": 8e+20, "900 K": 1e+21}, "seebeck_coefficient_at_that_power_factor_microvolt_per_K": {"300 K": 173, "600 K": 185, "900 K": 199}, "gap_of_these_bands_eV": 2.61}, "ground_state": {"method": "r²SCAN", "program": "dft", "energy_above_hull_meV_per_atom": 0, "magnetic_order": "none"}, "notes_on_the_results": {"notes": ["The bands have a gap of 2.61 eV, against a gap of 2.62 eV without spin–orbit coupling.", "The sums count the calculated bands' states within 1.2 eV of the band edges, with BoltzTraP2's limit on the Fermi function's argument (fd._FD_XMAX) set to 60. For the second set, our script finds the mean squared velocity at each energy in bins of 0.005 meV, on up to eight randomly shifted k-meshes.", "BoltzTraP2 interpolated the bands from 730 k-points that symmetry leaves distinct, and misses further points near the edges by about 1 meV. The crystal's lattice planes lie up to 12.0 Å apart, so each k-point near a band edge was put on a line of 16 across the zone, at right angles to those planes. As a check, the sums were repeated with lines of half as many, and with a Fourier series that is smoother from one line to the next, each time with other random shifts. That changes the given tables of Seebeck coefficients and conductivities by 4% or less, with a coefficient's size taken as at least 86 μV/K and at most 500.", "The highest power factor is sought among the dopings of 10¹⁷ to 10²¹ per cm³ that give the coefficient the carriers' own sign, and leave the Fermi level within 0.5 eV of the gap. At 900 K it is still rising at one of those limits."]}, "run_times": {"this_property": ["r²SCAN+SOC single point with band energies, 3 runs (56 atoms, 12 k-points): from 77 s (bands at 15 k-points) to 3.2 min (bands at 62 k-points) on 16 vCPUs (AMD EPYC), summing to 6.3 min.", "r²SCAN+SOC single point with band energies, 8 runs (56 atoms, 12 k-points): from 4.1 min (bands at 82 k-points) to 8.5 min (bands at 81 k-points) on 16 vCPUs (Intel Xeon), summing to 51 min.", "BoltzTraP2, band interpolation and Boltzmann transport, 3 runs (56 atoms, 42 bands): from 18 s (370 irreducible k-points) to 32 s (730 irreducible k-points) on 4 vCPUs (AMD EPYC), summing to 74 s.", "Together these used 15 vCPU-hours."]}}